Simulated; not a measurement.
{"formula": "Y5Tc2O12", "space_group": "C2/m", "property": "band gap", "method": {"name": "HSE06, without phonons or spin–orbit coupling", "program": "dft", "known_error": "In our one test on a magnet of a 4d or 5d metal HSE06's gap was about 2 eV wider than the measured one, and in 44 magnetic insulators of 3d metals it missed by 0.7 eV on average."}, "notes": ["Whether the gap is direct is judged in the zone of the magnetic cell, which is twice as large as the crystal's primitive cell and folds its bands.", "The remaining notes are on the crystal's structure and ground state.", "r²SCAN can choose the wrong magnetic order, or give one to a crystal that really has none."], "caution": "Some of these results are doubtful; see the notes after them.", "values": {"band_gap_eV": 1.21, "gap_type": "indirect", "least_direct_gap_eV": 1.32}, "structure": {"cell": {"a": 12.355, "b": 5.666, "c": 7.435, "beta": 107.78}, "sites": [["Y", "2a", 0, 0, 0], ["Y", "4i", 0.304, 0, 0.1417], ["Y", "4i", 0.3133, 0, 0.6728], ["Tc", "4h", 0, 0.2212, 0.5], ["O", "4i", 0.0004, 0, 0.2984], ["O", "4i", 0.4989, 0, 0.3227], ["O", "8j", 0.1539, 0.2516, 0.0744], ["O", "8j", 0.164, 0.2521, 0.583]], "relaxed_in": "r²SCAN", "starting_structure": "a calculated one from the Open Quantum Materials Database"}, "ground_state": {"method": "r²SCAN", "program": "dft", "energy_above_hull_meV_per_atom": 0, "band_gap_eV": 0.16, "magnetic_order": "antiferromagnetic"}, "notes_on_the_results": {"notes": ["HSE06's state is the lower of two that were found with the d or f orbitals filled differently, by 6 meV per atom.", "HSE06 can hold up moments and open a false gap in a compound of a 4d or 5d metal that is really a metal, as many ruthenates and molybdates are."]}, "run_times": {"this_property": ["HSE06 single point with band energies, 2 runs (38 atoms, 18 k-points, bands at 6 k-points, spin-polarised): 87 s to 1.8 min each on 32 vCPUs.", "PBEsol+U single point, 4 runs (38 atoms, 8 k-points, spin-polarised): 38 to 72 s each on 4 vCPUs (Intel Xeon), summing to 3.8 min.", "PBEsol+U search for the lowest filling of the orbitals (38 atoms, 8 k-points, spin-polarised, light settings): 16 min on 4 vCPUs (Intel Xeon).", "Together these used 3.0 vCPU-hours."]}}